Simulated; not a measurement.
{"formula": "Ag6SbF12", "space_group": "R-3", "property": "magnetic moments under pressure", "method": {"name": "r²SCAN, from cells of slightly less and more volume with the shape and atoms relaxed, at 0 K", "program": "dft", "known_error": "In our tests of r²SCAN on three strongly magnetic metals, the net moment's fall with pressure was within 12% of the measured one in two of them, but three times too small in YFe₂, and in 29 crystals whose d ln m/d ln V was 1 or more, another meta-GGA found no magnetic order in half, and typically differed by a factor of two in the rest."}, "notes": ["The values leave out spin–orbit coupling.", "The remaining notes are on the crystal's structure and ground state.", "Without a U, r²SCAN can turn an insulating oxide or halide with moments into a metal.", "r²SCAN can give a metal moments that are too large, or that the real one lacks, and can choose the wrong order."], "caution": "The crystal's structure or ground state is in some doubt; see the notes after the results.", "values": {"log_moment_slope_with_log_volume": -0.06, "hydrostatic_bulk_modulus_GPa": 45.9}, "structure": {"cell": {"a": 10.209, "c": 9.985}, "sites": [["Ag", "18f", 0.0311, 0.2402, 0.6384], ["Sb", "3a", 0, 0, 0], ["F", "18f", 0.0158, 0.2316, 0.3947], ["F", "18f", 0.0622, 0.1738, 0.8905]], "relaxed_in": "r²SCAN", "starting_structure": "a calculated one from the Alexandria database"}, "ground_state": {"method": "r²SCAN", "program": "dft", "energy_above_hull_meV_per_atom": 34, "magnetic_order": "ferromagnetic", "kind_of_order_is_decided_in_this_method": false}, "notes_on_the_results": {"notes": ["With 2% less and more volume (steps of 0.02 in ln V), and the shape and atoms relaxed, in the same magnetic order, the pressure changes by +0.98 and −0.86 GPa, which is a bulk modulus of 45.9 GPa. Each 1% of volume changes a by 0.27% and c by 0.46%.", "The integral of the spin density's size, which is 0.06 μB per atom, changes by +0.12% when squeezed and by −0.11% when stretched, so d ln m/d ln V is −0.06. The net moment doesn't change.", "The remaining notes are on the crystal's structure and ground state.", "The magnetic order is undecided, since a rougher run with opposed spins, which are slight within the atomic spheres, ended near or below parallel spins and wasn't followed up.", "The ground state's Fermi level lies about 0.2 eV below a gap of about 0.9 eV, with 1 hole between them for every 19 atoms."]}, "run_times": {"this_property": ["r²SCAN relaxation in a fixed cell, 5 runs (19 atoms, 320 k-points, spin-polarised): from 32 s (1 step) to 75 s (5 steps) on 16 vCPUs (AMD EPYC), summing to 4.3 min."]}}